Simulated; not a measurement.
{"formula": "Y3Mg4Cu2", "space_group": "C2/m", "property": "optical response and colour of a metal", "method": {"name": "r²SCAN", "program": "dft", "known_error": "In our tests on 21 metals, its reflectance near 633 nm missed the measured one by 4 percentage points in the median, but by 19 to 28 in copper, TiN and AuAl₂, and in an earlier test by 38 in VN."}, "notes": ["The spectrum is that of independent particles, without local fields or spin–orbit coupling. The free electrons' damping isn't calculated, but taken as 0.1 eV. The transitions between bands are smeared by 0.1 eV, and their lifetimes, which would smooth peaks and dips, are left out.", "A reflectance is a flat surface's at normal incidence, and the colour is that of its mirror reflection in daylight. They and ε are means over polarisations. The film is free-standing and has that mean ε, and the sunlight is AM1.5G. The sphere is far smaller than the wavelength, and a value for a range is a mean over photon energy.", "r²SCAN puts the filled d bands of Cu too high, so any transitions from them begin too low, in a true metal by some tenths of an eV.", "The lowest plasmon is taken as the first energy at which ε₁ rises through zero with an ε₂ under 2, or under 5 if that zero is sharp. The strongest peak of energy loss can lie far higher. Over 8 eV ε₁ often grazes zero, so the plasmon can be many eV wide, and another zero could have counted. Its energy hasn't been tested against measurement."], "structure": {"cell": {"a": 15.6, "b": 3.627, "c": 7.595, "beta": 95.27}, "sites": [["Y", "2a", 0, 0, 0], ["Y", "4i", 0.1536, 0, 0.3782], ["Mg", "4i", 0.1965, 0, 0.847], ["Mg", "4i", 0.4517, 0, 0.324], ["Cu", "4i", 0.3655, 0, 0.9162]], "relaxed_in": "r²SCAN", "starting_structure": "a calculated one from the Alexandria database"}, "values": {"unscreened_plasma_energy_of_free_electrons_eV": 3.42, "least_unscreened_plasma_energy_over_polarisations_eV": 2.99, "polarisation_of_plasmon_and_onset": "in the direction in which the crystal conducts best", "lowest_plasmon_eV": 11.67, "interband_onset_eV": null, "reflectance_percent": {"450 nm": 55, "550 nm": 60, "633 nm": 63, "650 nm": 63}, "permittivity_at_633_nm": {"ε1": -8.1, "ε2": 16}, "interband_ε2": {"0.5 eV": 90, "0.75 eV": 49, "1 eV": 39, "1.25 eV": 27, "1.5 eV": 21, "2 eV": 15, "3 eV": 8.3, "5 eV": 5.1}, "plasmonic_quality_−ε1/ε2_at_633_nm": 0.52, "colour_CIELAB": {"L*": 82, "a*": 0, "b*": 4, "C*": 4}, "sunlight_absorbed_by_an_opaque_piece_percent": 35, "daylight_through_a_10_nm_film_percent": 31, "width_of_hyperbolic_range_eV": 0.0, "absorption_of_a_small_sphere_in_water_um2_per_um3": {"400 to 700 nm": 24, "700 to 1350 nm": 5.3}, "mean_interband_ε2_from_800_to_2500_nm": 41}, "ground_state": {"method": "r²SCAN", "program": "dft", "energy_above_hull_meV_per_atom": 98, "magnetic_order": "none"}, "notes_on_the_results": {"notes": ["The free electrons' plasma energy is 3.42 eV (3.9 along b, 3.3 at 37° from c and 3.0 at 32° from a). The plasmon is given for light polarised in the direction in which the crystal conducts best. With the transitions between bands, the lowest plasmon lies at 11.67 eV, where that polarisation's ε₁ rises through zero and ε₂, with the free electrons' part, is 0.33.", "For light polarised in the direction in which the crystal conducts best, the ε₂ of the transitions between bands is already over 1 at 0.3 eV, the lowest energy that is looked at, so no onset is given. A clear window, in which it stays under 1 just above the plasmon, is looked for only where the plasmon lies under 5 eV.", "At 633 nm, depending on the polarisation, the reflectance runs from 60 to 65%, a contrast of 5 points.", "The absorption of a small sphere of it in water has no strong, clear peak between 0.5 and 5 eV, but rises to 106 μm² per μm³ by 5 eV. The sphere's plasmon needs ε₁ near −3.5 and a small ε₂."]}, "run_times": {"this_property": ["r²SCAN single point with independent-particle optics (9 atoms, 288 k-points, 144-point k-mesh for the optics, 133 bands, k·p interpolation between the k-points): 3.0 min on 4 vCPUs (Intel Xeon)."]}}